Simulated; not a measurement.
{"formula": "Cs2Rb3KCl6", "space_group": "C2/m", "property": "electric field gradients and quadrupole couplings", "method": {"name": "r²SCAN+rVV10", "program": "dft", "known_error": "In our tests on 74 crystals, 83 quadrupole couplings of various elements lay typically 10% from the measured ones, and within 25% four times in five, though small ones can be far off."}, "notes": ["The gradients are for atoms at rest. Vzz is the tensor's principal value of largest size. A coupling is the size of eQVzz/h, for the isotope's tabulated quadrupole moment Q (Stone, IAEA, INDC(NDS)-0833, 2021). A site's number counts its element's sites in the structure's order.", "The remaining notes are on the crystal's structure and ground state.", "The gap of a halide in r²SCAN+rVV10 is typically 25 to 35% too narrow, by our tests."], "caution": "Some of these results are doubtful; see the notes after them.", "structure": {"cell": {"a": 20.433, "b": 4.674, "c": 9.422, "beta": 103.32}, "sites": [["Cs", "4i", 0.3344, 0, 0.1663], ["Rb", "2a", 0, 0, 0], ["Rb", "4i", 0.3322, 0, 0.6613], ["K", "2c", 0, 0, 0.5], ["Cl", "4i", 0.1622, 0, 0.572], ["Cl", "4i", 0.1625, 0, 0.0965], ["Cl", "4i", 0.4957, 0, 0.7378]], "relaxed_in": "r²SCAN+rVV10", "starting_structure": "a calculated one from the Alexandria database"}, "values": {"sites": {"Cs": {"Vzz_1e21_V_per_m2": 1.79, "asymmetry": 0.82, "isotope": "133Cs", "quadrupole_coupling_size_MHz": 0.149, "highest_NQR_line_MHz": 0.03}, "Rb1": {"Vzz_1e21_V_per_m2": -2.45, "asymmetry": 0.27, "isotope": "87Rb", "quadrupole_coupling_size_MHz": 7.92, "highest_NQR_line_MHz": 4.01}, "Rb2": {"Vzz_1e21_V_per_m2": -1.13, "asymmetry": 0.78, "isotope": "87Rb", "quadrupole_coupling_size_MHz": 3.65, "highest_NQR_line_MHz": 2.0}, "K": {"Vzz_1e21_V_per_m2": 0.44, "asymmetry": 0.47, "isotope": "39K", "quadrupole_coupling_size_MHz": 0.639, "highest_NQR_line_MHz": 0.331}, "Cl1": {"Vzz_1e21_V_per_m2": 1.12, "asymmetry": 0.05, "Vzz_axis": "along its bonds to K and Rb", "isotope": "35Cl", "quadrupole_coupling_size_MHz": 2.22, "highest_NQR_line_MHz": 1.11}, "Cl2": {"Vzz_1e21_V_per_m2": -0.24, "asymmetry": 0.68, "Vzz_axis": "at 65° to its shortest bond (to Rb)", "isotope": "35Cl", "quadrupole_coupling_size_MHz": 0.48, "highest_NQR_line_MHz": 0.258}, "Cl3": {"Vzz_1e21_V_per_m2": -1.2, "asymmetry": 0.04, "Vzz_axis": "along its bonds to Cs and Rb", "isotope": "35Cl", "quadrupole_coupling_size_MHz": 2.38, "highest_NQR_line_MHz": 1.19}}}, "ground_state": {"method": "r²SCAN+rVV10", "program": "dft", "energy_above_hull_meV_per_atom": 28, "magnetic_order": "none"}, "notes_on_the_results": {"notes": ["By Löwdin's projections, Cl1's p orbital along the axis of Vzz holds 1.91 electrons, and the two across it 1.89 each on average; Cl2's p orbital along the axis of Vzz holds 1.88 electrons, and the two across it 1.88 each on average; Cl3's p orbital along the axis of Vzz holds 1.90 electrons, and the two across it 1.92 each on average. These counts move charge from anions to cations, so they compare only between sites with like neighbours, and to about 0.03 electron. In our tests an imbalance of under 0.2 electron followed the gradient poorly.", "Where the asymmetry is near 1, Vzz's sign and axis say little."]}, "run_times": {"this_property": ["r²SCAN+rVV10 single point with electric field gradients (12 atoms, 96 k-points): 8 s on 16 vCPUs (Intel Xeon).", "r²SCAN+rVV10 single point (12 atoms, 96 k-points): 19 s on 16 vCPUs (Intel Xeon).", "Together these used 7.2 vCPU-minutes."]}}